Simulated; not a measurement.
{"formula": "Cs6CaS4", "space_group": "P6_3mc", "property": "orbital make-up of the electronic states", "method": {"name": "r²SCAN+rVV10, with Löwdin's projections of the states", "program": "our DFT code", "known_error": "In our tests on 61 crystals, our DFT code and VASP agreed within 0.05 eV on a centre and 1 point on a share nine times in ten, but another choice of orbitals often changes a share by 10 to 60% of itself, and typically moves a centre by 0.1 eV, or by 0.3 for an early metal's d and 0.7 for a metal's p."}, "notes": ["Our DFT code projects the states on free atoms' orbitals, made orthogonal by Löwdin's method, and our own script averages over energy, so counts and shares are approximate.", "A shell's centre is the mean energy of the middle 80% of its filled states, over all its element's atoms, and its marks are the means around their 10% and 90% points. Its count includes its share of the bonds, so a formally empty shell has one too.", "Energies are from the valence-band top, and states are counted down to −17 eV. A shell may have gaps between its marks, so its centre is a mean and needn't be a level. Weight in a distant band can pull a mark far out, and the centre too.", "The shares of the highest filled and the lowest empty state are means over any states that are degenerate with them. Those within 0.3 eV can differ, since a flatter band nearby can outweigh that state.", "The empty d shell of Ca is projected on for the shares, and not for the counts.", "The empty d shell of Cs isn't projected on, so the other atoms' shares take in part of that weight.", "The d shell of Ca is wide enough to take in part of the neighbours' states, so its weight in the filled states can be too high.", "These states are calculated without spin–orbit coupling, which would split Cs 5p.", "The remaining notes are on the crystal's structure and ground state.", "The gap in r²SCAN+rVV10 is typically 20 to 30% too narrow, by our tests."], "caution": "Some of these results are doubtful; see the notes after them.", "values": {"filled_shells": {"Cs 5p": {"electrons_per_atom": 6.0, "centre_eV": -8.33, "lower_mark_eV": -8.8, "upper_mark_eV": -8.0}, "S 3p": {"electrons_per_atom": 5.4, "centre_eV": -0.6, "lower_mark_eV": -1.1, "upper_mark_eV": -0.3}}, "shares_within_0.3_eV_of_the_valence_band_top_percent": {"S 3p": 92, "Ca 3d": 1, "the rest": 7}, "shares_within_0.3_eV_of_the_conduction_band_bottom_percent": {"S 3p": 5, "Ca 3d": 1, "the rest": 94}, "shares_of_the_highest_filled_state_percent": {"S 3p": 95, "the rest": 5}, "shares_of_the_lowest_empty_state_percent": {"S 3p": 2, "the rest": 98}}, "structure": {"cell": {"a": 10.946, "c": 8.298}, "sites": [["Cs", "6c", 0.1455, 0.8545, 0], ["Cs", "6c", 0.4698, 0.5302, 0.3106], ["Ca", "2b", "1/3", "2/3", 0.7], ["S", "2b", "1/3", "2/3", 0.0263], ["S", "6c", 0.1961, 0.8039, 0.6002]], "relaxed_in": "r²SCAN+rVV10", "starting_structure": "a calculated one from the Alexandria database"}, "ground_state": {"method": "r²SCAN+rVV10", "program": "our DFT code", "energy_above_hull_meV_per_atom": 3, "magnetic_order": "none"}, "notes_on_the_results": {"notes": ["The highest energy at which Cs 5p holds most of the states is −7.78 eV, and the next band begins 6.40 eV above that.", "The rest of the states lies in shells that aren't named, such as most elements' outer s, or in no orbital, as between the atoms. At the conduction-band bottom it is so large that the named shells are a poor description. Most metals' empty p shells aren't projected on, so their neighbours' counts and shares take in part of that weight."]}, "run_times": {"this_property": ["Our DFT code, r²SCAN+rVV10 single point with density of states, 2 runs (22 atoms, 3×3×3 k-mesh, 252-point k-mesh for the density of states): 58 s to 2.4 min each on 16 vCPUs (Intel Xeon).", "Of these, the runs added for the analysis of the shells (methods run: r²SCAN+rVV10) used 15 vCPU-minutes.", "Of these, the runs added for the analysis of the band edges (methods run: r²SCAN+rVV10) used 38 vCPU-minutes.", "A calculation may also rest on runs that weren't added for it."]}}